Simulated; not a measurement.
{"formula": "Ca3Au4Zn4", "space_group": "Immm", "property": "orbital make-up of the electronic states", "method": {"name": "r²SCAN, with Löwdin's projections of the states", "program": "our DFT code", "known_error": "In our tests on 61 crystals, our DFT code and VASP agreed within 0.05 eV on a centre and 1 point on a share nine times in ten, but another choice of orbitals often changes a share by 10 to 60% of itself, and typically moves a centre by 0.1 eV, or by 0.3 for an early metal's d and 0.7 for a metal's p."}, "notes": ["Our DFT code projects the states on free atoms' orbitals, made orthogonal by Löwdin's method, and our own script averages over energy, so counts and shares are approximate.", "A shell's centre is the mean energy of the middle 80% of its filled states, over all its element's atoms, and its marks are the means around their 10% and 90% points. Its count includes its share of the bonds, so a formally empty shell has one too.", "In our tests against measurement (in arXiv:1505.05245 and arXiv:2007.11150), r²SCAN put the d states of Zn and Cd 1.6 to 3.2 eV too high.", "Energies are from the Fermi level, and states are counted down to −12 eV, or −17 for Zn 3d. A shell may have gaps between its marks, so its centre is a mean and needn't be a level. Weight in a distant band can pull a mark far out, and the centre too.", "Densities of states are of both spins, and are converged to about 5%, except beside narrow peaks and in dips. Those at the Fermi level are averaged over about 0.1 eV, so beside a steep edge they take in its tail.", "The empty d shell of Ca is projected on for the shares, and not for the counts.", "The d shell of Ca is wide enough to take in part of the neighbours' states, so its weight at the Fermi level can be too high.", "These states are calculated without spin–orbit coupling, which would split Au 5d."], "caution": "Some of these results are doubtful; see the notes after them.", "values": {"filled_shells": {"Au 5d": {"electrons_per_atom": 9.8, "centre_eV": -4.87, "lower_mark_eV": -6.2, "upper_mark_eV": -3.9}, "Zn 3d": {"electrons_per_atom": 10.0, "centre_eV": -7.54, "lower_mark_eV": -7.8, "upper_mark_eV": -6.7}}, "states_at_the_fermi_level_per_eV_per_atom": 0.41, "mean_states_per_eV_per_atom_in_ranges_from_the_fermi_level": {"−1.5 to 0 eV": 0.32, "−0.3 to 0 eV": 0.44, "0 to 0.3 eV": 0.42, "0 to 1.5 eV": 0.46}, "shares_at_the_fermi_level_percent": {"Ca 3d": 28, "Au 5d": 4, "Zn 3d": 1, "the rest": 67}, "states_at_the_fermi_level_per_eV_per_atom_of_its_element": {"Ca 3d": 0.42, "Au 5d": 0.047, "Zn 3d": 0.006}}, "structure": {"cell": {"a": 3.888, "b": 4.388, "c": 27.241}, "sites": [["Ca", "2a", 0, 0, 0], ["Ca", "4j", 0.5, 0, 0.3539], ["Au", "4i", 0, 0, 0.449], ["Au", "4j", 0.5, 0, 0.1907], ["Zn", "4i", 0, 0, 0.2542], ["Zn", "4j", 0.5, 0, 0.0972]], "relaxed_in": "r²SCAN", "starting_structure": "a calculated one from the Alexandria database"}, "ground_state": {"method": "r²SCAN", "program": "our DFT code", "energy_above_hull_meV_per_atom": 25, "magnetic_order": "none"}, "notes_on_the_results": {"notes": ["Within 1.5 eV of the Fermi level the density of states, per eV and atom and averaged over about 0.1 eV, is highest (0.50) at +0.60 eV. Within 1.5 eV of the Fermi level it is lowest (0.21) at −1.25 eV.", "The rest of the states lies in shells that aren't named, such as most elements' outer s, or in no orbital, as between the atoms. At the Fermi level it is so large that the named shells are a poor description. Most metals' empty p shells aren't projected on, so their neighbours' counts and shares take in part of that weight.", "The remaining notes are on the crystal's structure and ground state.", "The crystal lies 25 meV per atom above another structure of this formula, one built by analogy with a form of Ca₃Au₄Cd₄, in space group Immm too but with its atoms arranged differently."]}, "run_times": {"this_property": ["Our DFT code, r²SCAN single point with density of states, 2 runs (11 atoms, 9×9×9 k-mesh, 17×17×17 k-mesh for the density of states): 73 to 77 s each on 16 vCPUs (AMD EPYC).", "Of these, the runs added for the analysis of the shells (methods run: r²SCAN) used 19 vCPU-minutes.", "Of these, the runs added for the analysis of the Fermi level (methods run: r²SCAN) used 21 vCPU-minutes.", "A calculation may also rest on runs that weren't added for it."]}}